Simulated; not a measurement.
{"formula": "SrFeCoGe2", "space_group": "I-4m2", "property": "relaxed structure and formation energy", "method": {"name": "r²SCAN", "program": "dft", "known_error": "On magnetic metals in our tests, it missed measured formation enthalpies by 0.08 eV per atom and volumes by 2% on average. Its competing phases and elements may have used any of our builds. Put on one zero, their energies agreed within 0.13 meV per atom in nine of ten, but about one magnetic run in fifty ended in another state."}, "notes": ["A learned potential took the relaxation's first steps, and DFT finished it. No distortion of lower symmetry was looked for, except any that an order of spins or orbitals brings, so the crystal may be unstable against one.", "The hull is built from a list of measured and predicted phases of these elements, in the same method. Most of those were relaxed by a learned potential and then loosely by DFT, which in a few left the potential's cell as it was.", "In our tests the cohesive energies of 22 transition metals missed by 0.4 eV per atom on average, and a compound carries its elements' errors in proportion.", "The states at the Fermi level are averaged over about 0.1 eV.", "Our list of phases has no other structure of this formula, so none was compared.", "r²SCAN puts the magnetic metals Cr, Fe and Co too low in energy beside many of their compounds, so one that has been made can seem unstable, most of all where that element is among its competing phases. In our tests, the formation energies of CoSb, Co₂P, Zr₂Co, HfCo₂, FeGe, FeSi and Cr₃Si lay about 0.1 to 0.2 eV per atom above measured ones, but those of Pt's alloys with Cr or Fe (CrPt₃, FePt, FePt₃ and Fe₃Pt) lay about as far below.", "r²SCAN can give a metal moments that are too large, or that the real one lacks, and can choose the wrong order."], "caution": "Some of these results are doubtful; see the notes after them.", "structure": {"cell": {"a": 4.163, "c": 10.591}, "sites": [["Sr", "2a", 0, 0, 0], ["Fe", "2c", 0, 0.5, 0.25], ["Co", "2d", 0, 0.5, 0.75], ["Ge", "4e", 0, 0, 0.3622]], "relaxed_in": "r²SCAN", "before_relaxation": {"source": "a calculated one from the Alexandria database", "space_group": "I-4m2", "cell": {"a": 4.093, "c": 10.683}, "sites": [["Sr", "2a", 0, 0, 0], ["Fe", "2c", 0, 0.5, 0.25], ["Co", "2d", 0, 0.5, 0.75], ["Ge", "4e", 0, 0, 0.3572]]}}, "values": {"formation_energy_eV_per_atom": -0.289, "energy_above_hull_meV_per_atom": 142, "cohesive_energy_eV_per_atom": 4.08, "band_gap_eV": 0.0, "states_at_fermi_level_per_eV_per_atom": 0.43, "unenhanced_sommerfeld_coefficient_mJ_per_K2_per_mol_of_atoms": 1.02, "density_g_per_cm3": 6.29, "volume_Å3_per_atom": 18.35, "magnetic_order": "antiferromagnetic", "kind_of_order_is_decided_in_this_method": true, "net_moment_μB_per_formula_unit": 0.0, "dimensions_of_bonding": 3, "is_polar": false, "nearest_neighbours_Å": {"Co–Ge": 2.4, "Fe–Ge": 2.4, "Sr–Ge": 3.29}, "neighbours": {"Sr": "8 Ge at 3.29 Å, 4 Fe at 3.37 Å and 4 Co at 3.37 Å [2 more Ge at 3.84 Å]", "Fe": "4 Ge at 2.40 Å, 4 Co at 2.94 Å and 4 Sr at 3.37 Å", "Co": "4 Ge at 2.40 Å, 4 Fe at 2.94 Å and 4 Sr at 3.37 Å", "Ge": "2 Fe at 2.40 Å, 2 Co at 2.40 Å, 1 Ge at 2.92 Å and 4 Sr at 3.29 Å [1 more Sr at 3.84 Å]"}, "lowest_mixture_of_other_formulas": [{"formula": "SrGe2", "space_group": "P-3m1", "share_of_atoms": 0.6, "formation_energy_eV_per_atom": -0.572, "structure_is_from": "the Materials Project"}, {"formula": "FeCo", "space_group": "Pm-3m", "share_of_atoms": 0.4, "formation_energy_eV_per_atom": -0.219, "structure_is_from": "the Materials Project"}], "energy_above_that_mixture_meV_per_atom": 142}, "notes_on_the_results": {"notes": ["The formation energy is relative to fcc Sr (ferromagnetic in r²SCAN, unlike the real metal; the moments lower that metal by about 8 meV per Sr atom), ferromagnetic bcc Fe, ferromagnetic fcc Co (lower in r²SCAN than its usual form) and diamond Ge.", "In its magnetic order, a distortion strains the crystal by up to 0.7%, which is averaged out in the structure that is given."]}, "run_times": {"relaxation_and_ground_state": ["The learned potential PET-OMat, first guess at the structure, which DFT may not use (5 atoms): 10 s on 4 vCPUs (AMD EPYC).", "r²SCAN single point (5 atoms, 128 k-points, spin-polarised): 93 s on 4 vCPUs (AMD EPYC).", "r²SCAN relaxation, 4 runs (spin-polarised): from 15 s (5 atoms, 512 k-points, 6 steps) to 3.6 min (20 atoms, 120 k-points, 12 steps) on 16 vCPUs (AMD EPYC), summing to 4.9 min.", "r²SCAN single point, 15 runs: from 9 s (5 atoms, 512 k-points, light settings) to 48 s (10 atoms, 256 k-points, spin-polarised, light settings) on 4 vCPUs (AMD EPYC), summing to 6.2 min.", "r²SCAN single point, 6 runs (spin-polarised): from 11 s (10 atoms, 256 k-points, light settings) to 99 s (20 atoms, 288 k-points) on 16 vCPUs (AMD EPYC), summing to 3.4 min.", "r²SCAN single point with band energies (10 atoms, 576 k-points, bands at 207 k-points, spin-polarised): 57 s on 16 vCPUs (AMD EPYC).", "Together these used 3.0 vCPU-hours."]}}